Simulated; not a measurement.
{"formula": "HfNi2Ir", "space_group": "P4/mmm", "property": "relaxed structure and formation energy", "method": {"name": "r²SCAN", "program": "dft", "known_error": "On magnetic metals in our tests, it missed measured formation enthalpies by 0.08 eV per atom and volumes by 2% on average. Its competing phases and elements may have used any of our builds. Put on one zero, their energies agreed within 0.13 meV per atom in nine of ten, but about one magnetic run in fifty ended in another state."}, "notes": ["A learned potential took the relaxation's first steps, and DFT finished it. No distortion of lower symmetry was looked for, except any that an order of spins or orbitals brings, so the crystal may be unstable against one.", "The values with spin–orbit coupling rest on a further run, with no atom moved and the spins started along c. All the others leave it out.", "The hull is built from a list of measured and predicted phases of these elements, in the same method. Most of those were relaxed by a learned potential and then loosely by DFT, which in a few left the potential's cell as it was.", "In our tests the cohesive energies of 22 transition metals missed by 0.4 eV per atom on average, and a compound carries its elements' errors in proportion.", "The states at the Fermi level are averaged over about 0.1 eV.", "The formation energy is relative to hcp Hf, ferromagnetic fcc Ni and fcc Ir.", "Our list of phases has no other structure of this formula, so none was compared."], "caution": "Some of these results are doubtful; see the notes after them.", "values": {"formation_energy_eV_per_atom": -0.618, "energy_above_hull_meV_per_atom": 0, "cohesive_energy_eV_per_atom": 6.32, "band_gap_eV": 0.0, "states_at_fermi_level_per_eV_per_atom": 0.65, "unenhanced_sommerfeld_coefficient_mJ_per_K2_per_mol_of_atoms": 1.54, "density_g_per_cm3": 14.86, "volume_Å3_per_atom": 13.64, "magnetic_order": "ferromagnetic", "kind_of_order_is_decided_in_this_method": true, "net_moment_μB_per_formula_unit": 0.51, "formation_energy_with_spin_orbit_eV_per_atom": -0.619, "band_gap_with_spin_orbit_eV": 0.0, "states_at_fermi_level_with_spin_orbit_per_eV_per_atom": 0.67, "dimensions_of_bonding": 3, "is_polar": false, "nearest_neighbours_Å": {"Hf–Ir": 2.68, "Ni–Ni": 2.68}, "neighbours": {"Hf": "4 Ir at 2.68 Å and 8 Ni at 2.68 Å [cuboctahedron]", "Ni": "4 Ni at 2.68 Å, 4 Hf at 2.68 Å and 4 Ir at 2.68 Å [cuboctahedron]", "Ir": "4 Hf at 2.68 Å and 8 Ni at 2.68 Å [cuboctahedron]"}, "shortest_distances_of_other_pairs_Å": {"Hf–Hf": 3.79, "Ir–Ir": 3.79}, "lowest_mixture_of_other_formulas": [{"formula": "HfNi3", "space_group": "P6_3/mmc", "share_of_atoms": 0.667, "formation_energy_eV_per_atom": -0.501}, {"formula": "HfIr3", "space_group": "Pm-3m", "share_of_atoms": 0.333, "formation_energy_eV_per_atom": -0.848, "structure_is_from": "the Materials Project"}], "energy_above_that_mixture_meV_per_atom": -2}, "structure": {"cell": {"a": 3.786, "c": 3.805}, "sites": [["Hf", "1a", 0, 0, 0], ["Ni", "2e", 0, 0.5, 0.5], ["Ir", "1c", 0.5, 0.5, 0]], "relaxed_in": "r²SCAN", "before_relaxation": {"source": "a calculated one from the Alexandria database", "space_group": "P4/mmm", "cell": {"a": 3.817, "c": 3.83}, "sites": [["Hf", "1a", 0, 0, 0], ["Ni", "2e", 0, 0.5, 0.5], ["Ir", "1c", 0.5, 0.5, 0]]}}, "notes_on_the_results": {"notes": ["The relaxed crystal is itself among the listed phases, one from Alexandria.", "DFT often gives a metal weak moments that the real one lacks, so this one's may not be real."]}, "run_times": {"relaxation_and_ground_state": ["The learned potential PET-OMat, first guess at the structure, which DFT may not use (4 atoms): 18 s on 4 vCPUs (AMD EPYC).", "r²SCAN single point, 8 runs: from 4 s (4 atoms, 588 k-points, light settings) to 29 s (8 atoms, 294 k-points, spin-polarised, light settings) on 4 vCPUs, summing to 1.8 min.", "r²SCAN relaxation, 4 runs (4 atoms): from 7 s (686 k-points, 6 steps) to 64 s (3,920 k-points, 6 steps) on 4 vCPUs (Intel Xeon), summing to 2.2 min.", "r²SCAN single point (8 atoms, 300 k-points, spin-polarised, light settings): 20 s on 4 vCPUs (AMD EPYC).", "r²SCAN single point with band energies (4 atoms, 3,920 k-points, bands at 322 k-points, spin-polarised): 16 s on 16 vCPUs (AMD EPYC).", "r²SCAN single point with density of states (4 atoms, 2,662 k-points, spin-polarised): 36 s on 4 vCPUs (Intel Xeon Platinum 8375C).", "r²SCAN+SOC single point with density of states (4 atoms, 2,662 k-points): 8.5 min on 4 vCPUs (Intel Xeon Platinum 8124M).", "Together these used 59 vCPU-minutes."]}}